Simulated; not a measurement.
{"formula": "CaV4O4(PO4)4", "space_group": "P-1", "property": "band gap", "method": {"name": "HSE06, without phonons or spin–orbit coupling", "program": "dft", "known_error": "In our tests on seven magnetic oxides of Ti or V, HSE06's gap was 0.9 to 2.2 eV wider than the measured one."}, "notes": ["Whether the gap is direct is left open, since the calculated cell is nearly 2 copies of a smaller one, whose bands it folds together.", "HSE06 can hold up moments and open a false gap in a compound that is really a metal, as many with one d electron or a mixed valence are.", "The remaining notes are on the crystal's structure and ground state.", "r²SCAN+U can choose the wrong magnetic order, or give one to a crystal that really has none.", "A U can give moments to a compound with one d electron that really has none, as it does the metal SrVO₃, and VO₂, whose ions really pair."], "caution": "The crystal's structure or ground state is in some doubt; see the notes after the results.", "values": {"band_gap_eV": 2.37, "gap_type": null, "least_direct_gap_eV": null, "sizes_of_the_largest_moments_within_atomic_spheres_μB": {"V": 0.77}}, "structure": {"cell": {"a": 5.326, "b": 7.23, "c": 10.143, "alpha": 98.91, "beta": 104.55, "gamma": 111.43}, "sites": [["Ca", "1a", 0, 0, 0], ["V", "1d", 0.5, 0, 0], ["V", "1h", 0.5, 0.5, 0.5], ["V", "2i", 0.2788, 0.7515, 0.2618], ["P", "2i", 0.0527, 0.9348, 0.6816], ["P", "2i", 0.4048, 0.5439, 0.8061], ["O", "2i", 0.108, 0.4355, 0.8219], ["O", "2i", 0.143, 0.8968, 0.8283], ["O", "2i", 0.1457, 0.276, 0.4272], ["O", "2i", 0.1332, 0.9442, 0.3191], ["O", "2i", 0.298, 0.864, 0.0975], ["O", "2i", 0.318, 0.0392, 0.6438], ["O", "2i", 0.3315, 0.6575, 0.4003], ["O", "2i", 0.3853, 0.5827, 0.6606], ["O", "2i", 0.4184, 0.5822, 0.1642], ["O", "2i", 0.4408, 0.2515, 0.0765]], "relaxed_in": "r²SCAN+U (U = 1 eV on V)", "starting_structure": "a calculated one from the Materials Project"}, "ground_state": {"method": "r²SCAN+U", "program": "dft", "energy_above_hull_meV_per_atom": 115, "band_gap_eV": 0.99, "magnetic_order": "ferromagnetic", "kind_of_order_is_decided_in_this_method": false}, "notes_on_the_results": {"notes": ["The remaining notes are on the crystal's structure and ground state.", "The magnetic order is undecided, since the lowest states are too close to rank with confidence.", "The gap depends on the order: in r²SCAN+U and on the same k-points, another state, with opposed spins and no net moment, has a gap that is 0.09 eV wider."]}, "run_times": {"this_property": ["HSE06 single point with band energies (29 atoms, 24 k-points, bands at 8 k-points, spin-polarised): 88 s on 16 vCPUs (AMD EPYC)."]}}